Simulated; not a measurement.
{"formula": "MnPdTe", "space_group": "F-43m", "property": "a calculation that gave no result", "of": {"calculation": "magnetocrystalline anisotropy", "settings": {"functional": "r2SCAN", "self-consistent": false}}, "method": {"name": "magnetocrystalline anisotropy, for the crystal as relaxed in r²SCAN", "program": "dft"}, "notes": ["The remaining notes are on the crystal's structure and ground state.", "r²SCAN can give a metal moments that are too large, or that the real one lacks, and can choose the wrong order.", "r²SCAN's large moments on Mn made several metals' volumes over 5% too large in our tests."], "caution": "The crystal's structure or ground state is in some doubt; see the notes after the results.", "structure": {"cell": {"a": 6.317}, "sites": [["Mn", "4a", 0, 0, 0], ["Pd", "4c", 0.25, 0.25, 0.25], ["Te", "4b", 0.5, 0.5, 0.5]], "relaxed_in": "r²SCAN", "starting_structure": "a calculated one from the Materials Project"}, "ground_state": {"method": "r²SCAN", "program": "dft", "energy_above_hull_meV_per_atom": 50, "magnetic_order": "antiferromagnetic"}, "notes_on_the_results": {"notes": ["The anisotropy is not settled, since the spins' response to spin–orbit coupling comes out unstable. An unstable response may be the method's fault, or the calculated collinear order may be no minimum.", "The remaining notes are on the crystal's structure and ground state.", "Learned potentials relaxed some other structures of this formula and put them higher, and DFT didn't calculate them, so one may still be lower.", "The ground state's bands, in r²SCAN, touch or overlap only slightly, and that functional can close a real gap."]}, "run_times": {"this_calculation": ["r²SCAN single point with force-theorem magnetic anisotropy, stopped by an error, 3 runs (12 atoms, 147 k-points, spin-polarised): 52 to 89 s each on 16 vCPUs (AMD EPYC), summing to 3.4 min."]}}